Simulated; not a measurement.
{"formula": "HgIn4I2Br2", "space_group": "C2/m", "property": "spin–orbit splittings at the band edges", "method": {"name": "r²SCAN with spin–orbit coupling", "program": "dft", "known_error": "In our tests on 11 semiconductors with no atom heavier than tellurium, r²SCAN's split-off energies were typically 5% under the measured ones (in Carrier and Wei, arXiv:cond-mat/0403409), while its gaps are usually too narrow, and its spin splittings have had only one test against measurement (Sakano et al., arXiv:1205.3005)."}, "notes": ["The bands, and so the gap, were made self-consistent with spin–orbit coupling, with no atom moved.", "The crystal has an inversion, which with time reversal keeps every level twofold, so no band's spins are split.", "The ground state's gap with the coupling is from another run, whose band edges were sought in another way.", "Coordinates of k are in the reciprocal axes of the conventional cell.", "The remaining notes are on the crystal's structure and ground state.", "With spin–orbit coupling a gap in r²SCAN+rVV10 is usually too narrow, so it needn't be nearer the real one than the gap without."], "caution": "Some of these results are doubtful; see the notes after them.", "structure": {"cell": {"a": 20.469, "b": 4.67, "c": 6.525, "beta": 103.59}, "sites": [["Hg", "2a", 0, 0, 0], ["In", "4i", 0.2592, 0, 0.3122], ["In", "4i", 0.4596, 0, 0.252], ["I", "4i", 0.1101, 0, 0.5337], ["Br", "4i", 0.3271, 0, 0.9415]], "relaxed_in": "r²SCAN+rVV10", "starting_structure": "a calculated one from the Alexandria database"}, "values": {"r²SCAN_gap_without_the_coupling_eV": 0.12, "r²SCAN_gap_with_the_coupling_eV": 0.06, "valence_top_at": "zone-boundary point k = (0, 0, 0.5)", "conduction_bottom_at": "near k = (0.29, 0.41, 0.06)", "valence_spin_splitting_meV": 0, "valence_spin_splitting_coefficient_α_eV_Å": 0, "conduction_spin_splitting_meV": 0, "conduction_spin_splitting_coefficient_α_eV_Å": 0}, "ground_state": {"method": "r²SCAN+rVV10", "program": "dft", "energy_above_hull_meV_per_atom": 34, "magnetic_order": "none"}, "notes_on_the_results": {"notes": ["In so narrow a gap the coupling may have inverted the bands, which this calculation doesn't check.", "Without the coupling, neither edge is a threefold level that lies clear of the other bands, so no split-off energy is given.", "The remaining notes are on the crystal's structure and ground state.", "In r²SCAN+rVV10, a gap as narrow as this crystal's is often half the real one, or less."]}, "run_times": {"this_property": ["r²SCAN single point, 2 runs (9 atoms): 6 s (36 k-points) and 15 s (128 k-points) on 4 vCPUs (Intel Xeon).", "r²SCAN single point with band energies (9 atoms, 80 k-points, bands at 148 k-points): 23 s on 16 vCPUs (Intel Xeon).", "r²SCAN single point with band energies, 3 runs (9 atoms, 80 k-points): from 12 s (bands at 25 k-points) to 18 s (bands at 41 k-points) on 4 vCPUs (Intel Xeon), summing to 43 s.", "r²SCAN+SOC single point with band energies (9 atoms, 48 k-points, with a search for the band edges over many further k-points): 22 s on 16 vCPUs (Intel Xeon).", "Together these used 16 vCPU-minutes."]}}